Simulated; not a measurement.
{"material": "amorphous Al₆₉La₃₁ oxide", "nominal_atomic_percent": {"Al": 27.6, "La": 12.4, "O": 60.0}, "how_its_cells_were_made": "The learned potential PET-MAD-S 1.6 cooled 6 melts of about 100 atoms (starting temperature 3400 to 3900 K) at 74 to 85 K/ps, with its pressure corrected to DFT's, to 45% of their starting temperature, and then to 300 K in a few ps. VASP, in r²SCAN+rVV10 without spin, then relaxed each glass's atoms and volume at 0 K. Springs kept the hot anions from pairing. So fast a quench leaves more disorder than a real glass has, and the composition may really crystallise or unmix.", "cell": "Number 5 of 6. One cell's values scatter about the glass's.", "atoms_in_the_cell": {"Al": 28, "La": 12, "O": 60}, "structure": {"method": "A learned potential's quench, last relaxed in r²SCAN+rVV10 by our DFT code.", "cubic_cell_side_angstrom": 11.003, "positions_angstrom": {"Al": [[3.4, 6.39, 4.41], [5.8, 1.44, 9.35], [10.16, 4.08, 10.77], [2.12, 8.89, 9.27], [5.08, 0.44, 1.56], [8.76, 5.14, 5.77], [3.25, 0.24, 7.48], [1.78, 1.76, 4.92], [9.31, 5.18, 2.68], [4.87, 2.24, 4.03], [4.86, 5.85, 1.88], [4.36, 4.84, 10.6], [4.88, 8.48, 6.03], [9.87, 8.49, 2.79], [6.45, 6.88, 3.62], [8.49, 0.03, 7.52], [5.73, 4.82, 5.47], [0.48, 4.64, 4.25], [5.87, 0.23, 6.68], [9.25, 5.91, 8.7], [1.55, 4.18, 9.48], [7.86, 10.55, 1.63], [6.44, 4.48, 8.64], [0.61, 9.93, 0.73], [10.68, 10.33, 5.19], [10.09, 8.84, 9.2], [5.03, 7.27, 8.79], [9.47, 0.8, 10.37]], "La": [[1.27, 6.47, 1.55], [2.6, 1.32, 10.54], [3.56, 3.59, 7.29], [1.41, 7.1, 6.75], [10.62, 2.56, 7.38], [2.43, 9.57, 3.78], [7.81, 1.88, 4.7], [10.66, 1.96, 2.48], [8.01, 8.22, 6.14], [4.37, 8.67, 0.76], [7.77, 7.02, 0.45], [7.34, 2.94, 1.1]], "O": [[4.02, 5.3, 5.81], [10.04, 4.37, 9.03], [5.6, 4.61, 0.87], [7.94, 0.57, 0.17], [5.65, 1.75, 2.53], [3.36, 7.86, 5.45], [1.18, 2.49, 9.12], [5.8, 7.33, 1.93], [5.93, 4.0, 7.05], [6.79, 0.55, 8.2], [0.98, 9.23, 5.64], [3.22, 3.68, 10.03], [9.58, 9.11, 4.42], [8.94, 9.38, 8.01], [3.33, 7.79, 8.7], [1.7, 5.85, 4.48], [9.9, 5.37, 4.49], [5.82, 7.88, 10.21], [3.57, 6.05, 0.65], [2.25, 1.33, 6.54], [5.0, 0.96, 10.86], [9.76, 0.5, 6.16], [8.73, 3.4, 2.98], [8.66, 0.67, 2.78], [5.99, 3.53, 4.34], [9.61, 7.26, 9.8], [3.05, 7.49, 2.85], [4.41, 10.15, 6.62], [0.76, 0.47, 4.2], [4.94, 5.47, 9.06], [0.47, 9.12, 2.29], [1.74, 4.97, 7.92], [7.78, 6.14, 2.78], [6.17, 10.12, 1.68], [9.37, 1.08, 8.67], [7.59, 5.66, 9.09], [3.15, 2.25, 4.0], [0.78, 4.78, 10.92], [7.17, 5.91, 5.34], [8.75, 3.46, 6.22], [6.4, 3.06, 9.67], [7.38, 10.53, 6.09], [8.96, 4.87, 0.78], [5.81, 7.77, 7.31], [5.47, 1.28, 5.38], [1.86, 8.87, 0.01], [4.94, 5.78, 3.63], [9.47, 6.29, 6.99], [0.64, 8.46, 8.48], [6.02, 8.26, 4.67], [10.16, 6.83, 2.29], [3.53, 10.7, 1.87], [0.23, 4.35, 2.53], [2.52, 10.55, 8.9], [0.67, 3.11, 5.08], [10.34, 10.13, 10.46], [0.91, 0.62, 0.96], [9.86, 2.38, 0.17], [8.69, 9.01, 1.61], [4.37, 1.41, 8.22]]}}, "density": {"method": "The volume that VASP's r²SCAN+rVV10 gave after the learned potential's quench.", "known_error": "It was 4% from the measured density (root mean square) in 45 oxide glasses and dense films.", "g_per_cm3": 4.22}, "thermal_conductivity": {"method": "Calculated by the harmonic theory of Allen and Feldman, in r²SCAN+rVV10 without spin, by our plane-wave PAW DFT code. That relaxed the cell's atoms again at its volume, to 0.003 eV/Å, and found its force constants by perturbation theory, at 500 eV and Γ. They were interpolated to 4×4×4 wavevectors, with the long-ranged forces of the Born charges. A mode's diffusivity sums its couplings to the others by the heat flux, and we gave that sum's delta function a Gaussian's standard deviation of 1.3 meV, which is four spacings of the lower half of the modes. The modes have Bose–Einstein statistics, and the structure is frozen at every temperature. Anharmonicity, the long free paths of sound waves, any electrons' heat and a film's interfaces are left out.", "known_error": "It usually reads low, and it failed its check on films. For about 55 bulk oxide glasses at room temperature, it gave a median 0.8 of the measured value, and 0.65 to 1.1 for eight in ten. About a quarter of those were measured as diffusivities, which we multiplied by our own heat capacities. For 19 oxide and nitride films the median was 0.8 too, but that range was 0.5 to 1.6, and it predicted the changes between one laboratory's films no better than assuming none. In–Zn and In–Ga–Zn oxides read 0.45 to 0.75, and no oxide of Hf or Zr could be checked. Other temperatures are nearly unchecked, and the cold values can be much lower still, as Si₃N₄'s was at 100 K.", "at_300_k_w_per_m_k": 0.934, "along_x_y_and_z_at_300_k_w_per_m_k": [0.955, 0.87, 0.977], "by_temperature_w_per_m_k": {"100 K": 0.433, "150 K": 0.622, "200 K": 0.761, "250 K": 0.861, "300 K": 0.934, "400 K": 1.03, "500 K": 1.08, "600 K": 1.11}}, "dielectric_response": {"method": "Perturbation theory in r²SCAN+rVV10 by our DFT code, on a shifted 2×2×2 mesh, with the ions' part from the harmonic modes at Γ. One soft mode can dominate that part in a cell.", "known_error": "These weren't themselves checked against measurements. In 356 oxide cells both constants were a median 2% above those of a method in VASP, whose static constant erred by about 25% against measured oxides. That one was 1.6 to 1.8 times too high for five of nine films with much La or Zr, and only 0.4 to 0.6 of the four highest measured constants, those of Nb₂O₅, SrTa₂O₆, LaLuO₃ and a bismuth borate.", "electronic_dielectric_constant": 3.2, "static_dielectric_constant": 13.6, "mean_born_charges_e": {"Al": 2.66, "La": 3.95, "O": -2.03}}, "run_times": ["r²SCAN+rVV10 relaxation, perturbation theory with a field and Allen–Feldman sums in our DFT code (100 atoms): 354 s on 16 vCPUs (AMD EPYC)."]}